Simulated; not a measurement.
{"formula": "CsLiCN2", "space_group": "P2/c", "property": "point defect", "of": {"defect": "K on Cs's site"}, "method": {"name": "r²SCAN supercell at one k-point, searched from several starting structures in PBEsol, corrected for its size, and set against HSE06's band edges", "program": "VASP 6.6.1, with our DFT code for the band edges and the permittivity, and pydefect 0.10.1 for the correction"}, "notes": ["Charges from +2 to −2 were calculated, in a supercell of 60 atoms whose images lie 10.2 Å apart. There, at one mean-value k-point, away from Γ, VASP relaxed 15 defect structures with PBEsol, and then, with r²SCAN, the best at each charge that the defect held. A relaxation stops, often at its first step in the second functional, once it is predicted to gain under 4 meV more in the first or 8 meV in the second, and that gain is counted. One that runs out of steps may have up to 50 meV left. The size correction (after Kumagai and Oba) uses a static permittivity of 9 to 49 by axis.", "The remaining notes are on the crystal's structure and ground state.", "The gap in r²SCAN is typically 20 to 30% too narrow, by our tests."], "caution": "Some of these results are doubtful; see the notes after them.", "structure": {"cell": {"a": 6.224, "b": 4.709, "c": 5.969, "beta": 112.86}, "sites": [["Cs", "2e", 0, 0.2414, 0.25], ["Li", "2f", 0.5, 0.9938, 0.25], ["C", "2b", 0.5, 0.5, 0], ["N", "4g", 0.377, 0.2849, 0.9515]], "relaxed_in": "r²SCAN", "starting_structure": "a calculated one from the Alexandria database"}, "values": {"host_band_gap_eV": 4.01, "stable_charges": [0, -1], "transition_levels": [{"charges": "0/-1", "above_valence_band_eV": 3.89, "below_conduction_band_eV": 0.13}], "formation_energy_with_fermi_level_at_valence_band_top_eV": {"0": 0.22, "-1": 4.1, "-2": 8.44}, "formation_energy_with_fermi_level_in_mid_gap_eV": 0.22, "growth_for_these_energies": {"favours_the_defect": "most", "chemical_potentials_from_elements_at_0_K_eV": {"K": -0.08, "Cs": 0.0}, "in_equilibrium_with": ["the phases into which the crystal would decompose, in its place", "solid Cs₂CN₂ from the Materials Project", "solid K₂CN₂ from the Materials Project"]}, "unpaired_electrons": {"0": 0, "-1": 1}}, "ground_state": {"method": "r²SCAN", "program": "our DFT code", "energy_above_hull_meV_per_atom": 51, "magnetic_order": "none"}, "notes_on_the_results": {"notes": ["Aligned by the mean electrostatic potential, HSE06's valence-band top lies 0.50 eV below r²SCAN's, and its conduction-band bottom 0.13 eV above r²SCAN's, whose gap is 3.38 eV with the supercell's settings. Unless it is said below, a deep level stays put while those edges move, so its depth changes by that edge's shift.", "At a charge of 0, it has 8 N at 2.89 to 3.58 Å, 2 C at 3.00 Å, 4 Li at 3.35 to 3.61 Å and 2 Cs at 3.75 Å, where Cs had 8 N at 3.12 to 3.59 Å, 2 C at 3.13 Å, 4 Li at 3.32 to 3.55 Å and 2 Cs at 3.75 Å. At a charge of −1, with one unpaired electron and 47% of the atoms' spin on one K, it has 6 N at 2.79 to 3.77 Å, 2 C at 2.99 to 3.11 Å, 2 Li at 3.35 to 3.50 Å and 2 Cs at 3.41 to 3.79 Å, where Cs had 8 N at 3.12 to 3.59 Å, 2 C at 3.13 Å, 4 Li at 3.32 to 3.55 Å and 2 Cs at 3.75 Å (of which 1 Cs is now 4.67 Å away, 2 Li are now 3.71 to 4.06 Å away and 3 N are now 4.05 to 4.26 Å away), and lies 0.8 Å off the site. At a charge of +1 the defect has the localised hole. 34% of its orbital is on one N, with 47% in all on three more N, up to 4.6 Å away. The first N's bond to C, of 1.24 Å, hardly changes, its 2 bonds to Li, of 2.12 Å, lengthen by 0.09 Å, and its 3 bonds to Cs, of 3.10 to 3.48 Å, lengthen by between 0.02 and 0.07 Å. Farther out, one K at 3.58 Å moves most, by 0.25 Å.", "These energies put the crystal 51 meV per atom above its competing phases of other formulas, so it is taken as level with them, which narrows the chemical potentials' range or fixes them.", "The following capture's numbers are only for information, and aren't settled, since the energy of one of its two charges isn't. At a charge of +1 the defect can capture an electron from the conduction-band bottom, which frees 3.56 eV. The atoms then move, by 3.2 amu^½ Å in mass-weighted distance, and give 0.72 eV to phonons, so the emission peaks at 2.84 eV. Of that relaxation, 0.43 eV is the correction for the cell's size, mostly for the ions' polarisation beyond it. The motion and its forces are only those within the cell. By the forces that set off that motion, the phonons' mean energy is 61 meV, and so the Huang–Rhys factor is 12. That makes the band 0.49 eV wide at half its height in the cold, and 0.54 eV at 300 K. The two states' parabolas cross 2.8 eV up, which is the classical barrier to capture without light. Any error in HSE06's gap passes into these energies.", "A hole traps itself beside it by 0.46 eV, and in the perfect crystal by 0.39 eV, so the defect hardly binds it, and the energy and levels at a charge of +1 aren't counted.", "These numbers aren't settled, and are only for information. With the Fermi level at the valence-band top, the formation energy came out at −0.24 eV at a charge of +1. A localised carrier's energy is from an orbital of the distorted cell without it, and moves with its band edge from r²SCAN to HSE06. Counted from the valence-band top, the runs put the level (+1/0) at 0.46 eV.", "N₂ is taken as no richer than at 1000 K and 1 bar, and all else is at 0 K. No growth is in equilibrium with so unstable a crystal. Its own atoms' chemical potentials are on average 0.05 eV higher than those that are used, and one element's may be many times that, which would shift the formation energies, but not the levels.", "At a charge of −2, where it isn't stable, the last carriers may be the band's own, which only so small a cell holds near the defect. The level (0/−1) lies inside r²SCAN's own conduction band, and would leave the gap if it moved with that edge to HSE06's. An electron that might trap itself beside it wasn't sought. Only the nearest neighbours are listed, so longer bonds may be left out. HSE06 often makes so wide a gap too narrow, by a few tenths of an eV or, in the widest, by over 2 eV, so levels may lie further from one edge or both than is given, and one just inside the true gap may be missed. The edges' error also passes into the formation energies of charged states, and of those with a shallow or localised carrier."], "on_the_method": {"known_error": "This sort of defect wasn't checked systematically, but donors' levels deeper than 0.1 eV were 0.4 eV from measured ones on average, and anion vacancies' 0.6 eV; formation energies were 0.5 eV off for Schottky and Frenkel pairs, nearly all in halides, and a like calculation of neutral oxygen vacancies was 0.8 eV off."}}, "run_times": {"this_property": ["Our DFT code, r²SCAN single point (10 atoms, 60 k-points): 9 s on 4 vCPUs (Intel Xeon).", "Our DFT code, HSE06 single point with band energies (10 atoms, 36 k-points, bands at 5 k-points): 46 s on 16 vCPUs (Intel Xeon).", "Our DFT code, r²SCAN single point with band energies (10 atoms, 126 k-points, bands at 4 k-points): 10 s on 4 vCPUs (Intel Xeon).", "Our DFT code, r²SCAN DFPT Γ-point phonons, permittivity and Born charges with their ground state (10 atoms, 60 k-points, further k-points of its own for the field's response): 19 s on 16 vCPUs (Intel Xeon).", "pydefect, finite-size charge corrections, 21 runs: 2 to 7 s each on 4 vCPUs (AMD EPYC), summing to 75 s.", "Its runs, timed or not, include those on the perfect crystal, and any on an element, but not those behind its hull of competing phases."]}}